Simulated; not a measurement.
{"formula": "Zr6RuBi2", "space_group": "P-62m", "property": "electric field gradients and quadrupole couplings", "method": {"name": "r²SCAN", "program": "dft", "known_error": "In our tests on 74 crystals, 83 quadrupole couplings of various elements lay typically 10% from the measured ones, and within 25% four times in five, though small ones can be far off."}, "notes": ["The gradients are for atoms at rest. Vzz is the tensor's principal value of largest size. A coupling is the size of eQVzz/h, for the isotope's tabulated quadrupole moment Q (Stone, IAEA, INDC(NDS)-0833, 2021, and for Bi arXiv:2503.19488). A site's number counts its element's sites in the structure's order. The gradients are calculated with harder PAW data than usual, which can change the gradients at elements other than Bi by about a tenth.", "Spin–orbit coupling is left out, which can move the gradients at and beside Bi. In our tests it moved some heavy elements' by next to nothing, and Bi's in Bi₂Se₃ by over half."], "caution": "Some of these results are doubtful; see the notes after them.", "structure": {"cell": {"a": 7.986, "c": 3.68}, "sites": [["Zr", "3f", 0.3968, 0, 0], ["Zr", "3g", 0.7575, 0, 0.5], ["Ru", "1a", 0, 0, 0], ["Bi", "2d", "1/3", "2/3", 0.5]], "relaxed_in": "r²SCAN", "starting_structure": "a calculated one, made by putting other elements into a structure from the Materials Project or the Crystallography Open Database and relaxing it with the learned potential PET-OMat"}, "values": {"sites": {"Zr1": {"Vzz_1e21_V_per_m2": 6.09, "asymmetry": 0.58, "isotope": "91Zr", "quadrupole_coupling_size_MHz": 25.9, "highest_NQR_line_MHz": 7.34}, "Zr2": {"Vzz_1e21_V_per_m2": -5.52, "asymmetry": 0.16, "isotope": "91Zr", "quadrupole_coupling_size_MHz": 23.5, "highest_NQR_line_MHz": 7.01}, "Ru": {"Vzz_1e21_V_per_m2": 18.1, "asymmetry": 0.0, "isotope": "101Ru", "quadrupole_coupling_size_MHz": 201, "highest_NQR_line_MHz": 60.2}, "Bi": {"Vzz_1e21_V_per_m2": 1.27, "asymmetry": 0.0, "Vzz_axis": "along c", "isotope": "209Bi", "quadrupole_coupling_size_MHz": 13.0, "highest_NQR_line_MHz": 2.17}}}, "ground_state": {"method": "r²SCAN", "program": "dft", "energy_above_hull_meV_per_atom": 0, "magnetic_order": "none"}, "notes_on_the_results": {"notes": ["By Löwdin's projections, Bi's p orbital along the axis of Vzz holds 1.22 electrons, and the two across it 1.26 each on average. These counts move charge from anions to cations, so they compare only between sites with like neighbours, and to about 0.03 electron. In our tests an imbalance of under 0.2 electron followed the gradient poorly.", "At Zr1, Zr2 and Ru, a coarser mesh of k-points may change the gradient by up to a quarter, or by 0.04 × 10²¹ V/m² where it is small."]}, "run_times": {"this_property": ["r²SCAN single point with electric field gradients (9 atoms, 2,662 k-points, 800 eV cutoff): 57 s on 16 vCPUs (AMD EPYC).", "r²SCAN single point with electric field gradients (9 atoms, 1,088 k-points, 800 eV cutoff): 1.7 min on 4 vCPUs (AMD EPYC).", "r²SCAN single point (9 atoms, 686 k-points): 42 s on 4 vCPUs (AMD EPYC).", "Together these used 25 vCPU-minutes."]}}